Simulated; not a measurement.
{"formula": "ZnV2O6", "space_group": "C2/c", "property": "orbital make-up of the electronic states", "method": {"name": "r²SCAN, with Löwdin's projections of the states", "program": "our DFT code", "known_error": "In our tests on 61 crystals, our DFT code and VASP agreed within 0.05 eV on a centre and 1 point on a share nine times in ten, but another choice of orbitals often changes a share by 10 to 60% of itself, and typically moves a centre by 0.1 eV, or by 0.3 for an early metal's d and 0.7 for a metal's p."}, "notes": ["Our DFT code projects the states on free atoms' orbitals, made orthogonal by Löwdin's method, and our own script averages over energy, so counts and shares are approximate.", "A shell's centre is the mean energy of the middle 80% of its filled states, over all its element's atoms, and its marks are the means around their 10% and 90% points. Its count includes its share of the bonds, so a formally empty shell has one too.", "What a shell has below the lowest energy that is counted, as in the 2s bands of N, O and F, is left out, so its count can be short.", "In our tests against measurement (in arXiv:1505.05245 and arXiv:2007.11150), r²SCAN put the d states of Zn and Cd 1.6 to 3.2 eV too high.", "Energies are from the valence-band top, and states are counted down to −12 eV, or −17 for Zn 3d. A shell may have gaps between its marks, so its centre is a mean and needn't be a level. Weight in a distant band can pull a mark far out, and the centre too.", "The shares of the highest filled and the lowest empty state are means over any states that are degenerate with them. Those within 0.3 eV can differ, since a flatter band nearby can outweigh that state.", "The rest of the states lies in shells that aren't named, such as most elements' outer s, or in no orbital, as between the atoms. Most metals' empty p shells aren't projected on, so their neighbours' counts and shares take in part of that weight.", "The remaining notes are on the crystal's structure and ground state.", "In our tests on thirteen oxides of pentavalent V, the gap in r²SCAN was from 13% narrower than the measured one to 30% wider, and more often wider."], "caution": "The crystal's structure or ground state is in some doubt; see the notes after the results.", "structure": {"cell": {"a": 10.151, "b": 8.349, "c": 4.954, "beta": 118.05}, "sites": [["Zn", "4e", 0, 0.2485, 0.25], ["V", "8f", 0.2443, 0.418, 0.0575], ["O", "8f", 0.1332, 0.4293, 0.556], ["O", "8f", 0.1344, 0.0735, 0.5564], ["O", "8f", 0.1382, 0.2491, 0.04]], "relaxed_in": "r²SCAN", "starting_structure": "a calculated one from the Open Quantum Materials Database"}, "values": {"filled_shells": {"Zn 3d": {"electrons_per_atom": 9.9, "centre_eV": -4.13, "lower_mark_eV": -5.2, "upper_mark_eV": -2.1}, "V 3d": {"electrons_per_atom": 2.9, "centre_eV": -3.49, "lower_mark_eV": -5.2, "upper_mark_eV": -1.4}, "O 2p": {"electrons_per_atom": 4.8, "centre_eV": -2.6, "lower_mark_eV": -5.1, "upper_mark_eV": -0.5}}, "shares_within_0.3_eV_of_the_valence_band_top_percent": {"O 2p": 90, "Zn 3d": 6, "V 3d": 3, "the rest": 1}, "shares_within_0.3_eV_of_the_conduction_band_bottom_percent": {"V 3d": 75, "O 2p": 21, "the rest": 4}, "shares_of_the_highest_filled_state_percent": {"O 2p": 89, "Zn 3d": 8, "V 3d": 2, "the rest": 1}, "shares_of_the_lowest_empty_state_percent": {"V 3d": 77, "O 2p": 20, "the rest": 3}}, "ground_state": {"method": "r²SCAN", "program": "our DFT code", "energy_above_hull_meV_per_atom": 51, "magnetic_order": "none"}, "notes_on_the_results": {"notes": ["The remaining notes are on the crystal's structure and ground state.", "Another structure of this formula, one from the Materials Project in space group C2/m, lies 46 meV per atom below the crystal."]}, "run_times": {"this_property": ["Our DFT code, r²SCAN single point with density of states (18 atoms, 96 k-points, 1,053-point k-mesh for the density of states): 30 s on 16 vCPUs (AMD EPYC)."]}}